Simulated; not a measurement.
{"material": "ErSb on InGaAs₂(110)", "family": "semiconductors under one contact", "design": {"semiconductor": "InGaAs2", "face": "(110)", "contact": "ErSb"}, "name": "ErSb on InGaAs₂(110)", "semiconductor": "InGaAs2", "semiconductor_face": "(110)", "contact": "ErSb", "contact_structure": "rock salt", "contact_space_group": "Fm-3m", "spin": "none, so any magnetic order is left out", "terminating_element": null, "segregated_element": null, "method": "Periodic cells of alternating semiconductor and contact, each with two interfaces and its own orientation of the contact, which takes the strain. The learned potential PET-MAD chose each cell's endings and arrangement. Our DFT code then relaxed all but the semiconductor's middle in r²SCAN (PAW, 480 eV). A barrier joins r²SCAN's Fermi level to the bulk's HSE06 band edges through the electrostatic potential in that middle, with spin–orbit coupling in the valence edge. It and the interface energy are means of the cell's two interfaces. The interface energy is against the bulk semiconductor and the strained contact, whose strain energy is the learned potential's, at the chemical potentials given, which are in the middle of any range that is left free, and against the pure element for any added atoms. That with no reservoir has each cell at the potentials that favour it least, of those that the two crystals allow with the difference between the two mixed elements held as given. A relaxation has settled once its forces are under 0.12 eV/Å and the next step promises under 0.03 eV, or once they are under 0.35 eV/Å and two steps have gained under 0.03 eV.", "check_against_measurements": {"summary": "The calculated electron barriers were compared with 84 published values, for cleanly laid metals and a few silicides on 16 semiconductors, and their difference between two semiconductors under one contact was 0.42 eV off (root mean square), or 0.38 eV without two partly finished cases. Diamond, SiC, GaN and ZnO were then set aside, as their barriers had been 0.6 to 1.2 eV off in separate checks of changing the contact, and on the other eleven it was 0.30 eV off, against 0.58 eV for predicting none, with barriers that were 0.16 eV too low on average, and nearly 0.4 eV on ZnS, ZnTe and CdTe. The difference between two contacts on one III–V crystal was worse than predicting none, and so was that between two nitrides or other such compounds on Si or Ge. On Ge, counting a later comparison, six of the seven contacts that were calculated under 0.35 eV measure 0.49 to 0.60. The ordered alloys, InAs, GaSb, AlSb, AlP, BP, BAs, BeTe, CdSe, the polar faces of CdS, compound contacts on any of these but Si and Ge, hole barriers, interface energies and the effect of changing the face are unchecked.", "properties": {"electron barrier": {"bar": "missed, with an error in a change of 0.42 eV, against a bar of 0.40 and 1.50 for predicting no change, once two partly finished cases are counted", "least_change_taken_as_resolved": "0.45 eV"}}, "failed": {"a barrier's change between two contacts on one III–V crystal": "an error in a change of 0.22 eV, against a bar of 0.40 and 0.17 for predicting no change", "a barrier's change between two nitrides or other such compounds on Si or Ge": "an error in a change of 0.36 eV, against a bar of 0.40 and 0.26 for predicting no change"}}, "known_limit": "Where our DFT code holds a lanthanide's 4f shell in the core, it uses pslibrary's PAW files with an added f projector. That projector was set by agreement with VASP, so a repeat in VASP isn't wholly independent.", "notes": ["arsenic's chemical potential is against its layers as r²SCAN relaxed them, which lie much further apart than in grey arsenic", "the 4f electrons of Er are held in the core, as for a trivalent atom", "every interface is clean and at 0 K; the search lets the outer 3 to 4 Å of each crystal mix, which for a reactive metal can take up most or all of the contact, as that may be only 11 Å thick", "the search is short and can miss the lowest arrangement, and the barriers have no image lowering or band bending", "the k-mesh is shifted to leave out the zone's centre, so states at a band's very edge aren't sampled; a negative barrier means that the Fermi level lies in the band, and its size is rough", "VASP supplied the band edges' small steps from the k-mesh to the true extrema, and the spin–orbit shift", "the learned potential was given Y in place of Er", "the two mixed elements' chemical potentials differ as the energies of formation of InAs and GaAs do, or as nearly as the contact allows", "InGaAs₂ is an ordered crystal, which stands for the alloy with equal parts"], "caution": "Some of these results are doubtful; see the notes after them.", "electron_barrier_eV": -0.09, "hole_barrier_eV": 0.61, "hse06_band_gap_eV": 0.52, "interface_energy_J_per_m2": -0.39, "interface_energy_with_no_reservoir_J_per_m2": 1.19, "values_are": "means over the cells", "cells_without_a_result": 0, "barrier_standard_error_eV": 0.28, "barrier_standard_error_is": "from the difference between a cell's two interfaces", "chemical_potentials_against_the_elements_eV": {"In": -0.36, "Ga": -0.49, "As": -0.36, "Er": -1.34, "Sb": -1.34}, "cells": [{"contact_face": "(110)", "contact_strains_percent": [-3.5, -4.2], "area_angstrom2": 49.2, "formula": "As28Er15Ga14In13Sb8", "electron_barrier_eV": -0.09, "hole_barrier_eV": 0.61, "interface_energy_J_per_m2": -0.39, "rough_electron_barriers_at_the_semiconductors_upper_and_lower_faces_from_the_field_in_its_middle_eV": [-0.37, 0.19], "k_mesh": [4, 4, 1], "largest_force_eV_per_angstrom": 0.088, "relaxation_settled": true, "thickest_mixed_layer_angstrom": 4.1, "contact_atoms": 23, "contact_atoms_over_3.6_angstrom_from_the_semiconductors": 12, "structure_from_the_learned_potential": {"lattice_angstrom": [[4.154, 5.92, 0.0], [-4.154, 5.92, 0.0], [-0.265, -2.795, 41.658]], "species": ["Sb", "Sb", "Er", "Er", "As", "As", "Er", "Er", "Er", "As", "As", "In", "Ga", "Ga", "As", "As", "In", "In", "Ga", "Ga", "As", "As", "As", "In", "As", "In", "Ga", "As", "Ga", "As", "As", "In", "As", "In", "Ga", "As", "Ga", "As", "As", "In", "As", "In", "Ga", "As", "Ga", "As", "As", "As", "In", "In", "Ga", "As", "Ga", "As", "Ga", "In", "Er", "Ga", "As", "As", "In", "Er", "Er", "Er", "As", "As", "Er", "Er", "Sb", "Sb", "Er", "Er", "Sb", "Sb", "Er", "Er", "Sb", "Sb"], "cartesian_positions_angstrom": [[-2.065, 5.557, -16.761], [2.097, 5.551, -16.738], [2.098, 8.508, -16.61], [-2.054, 8.516, -16.572], [0.056, 2.605, -14.524], [-0.015, 8.528, -14.522], [-0.019, 5.576, -14.459], [0.055, 11.493, -14.453], [2.098, 8.448, -12.634], [2.092, 5.527, -12.548], [-2.057, 5.448, -12.425], [-2.069, 8.429, -12.431], [0.127, 6.365, -11.027], [-0.1, 0.459, -11.019], [-0.058, 4.569, -9.299], [0.063, 10.493, -9.301], [-2.074, 8.969, -9.45], [2.076, 8.682, -9.479], [-0.008, 5.91, -7.246], [0.014, 11.829, -7.246], [-2.073, 7.31, -7.355], [2.081, 7.262, -7.273], [0.0, 10.478, -5.193], [-2.077, 8.88, -5.193], [0.0, 4.557, -5.193], [-2.077, 2.96, -5.193], [-4.154, 5.92, -3.116], [-2.077, 7.283, -3.116], [0.0, 5.92, -3.116], [2.077, 7.283, -3.116], [0.0, 10.478, -1.038], [-2.077, 8.88, -1.038], [0.0, 4.557, -1.038], [-2.077, 2.96, -1.038], [-4.154, 5.92, 1.038], [-2.077, 7.283, 1.038], [0.0, 5.92, 1.038], [2.077, 7.283, 1.038], [0.0, 10.478, 3.116], [-2.077, 8.88, 3.116], [0.0, 4.557, 3.116], [-2.077, 2.96, 3.116], [-4.154, 5.92, 5.193], [-2.077, 7.283, 5.193], [0.0, 5.92, 5.193], [2.077, 7.283, 5.193], [-0.025, 10.431, 7.252], [-0.0, 4.588, 7.299], [-2.133, 8.884, 7.232], [2.101, 8.859, 7.331], [4.141, 6.21, 8.957], [-2.026, 7.242, 9.269], [-0.015, 5.716, 9.524], [2.204, 7.502, 9.732], [-0.917, 3.861, 11.396], [-2.251, 8.558, 11.548], [1.884, 5.713, 11.952], [-2.282, 5.862, 12.356], [-0.154, 5.846, 13.875], [-0.228, 11.554, 13.921], [-0.289, 2.677, 14.004], [-0.285, 8.71, 14.107], [-2.295, 5.707, 15.904], [1.841, 5.738, 15.947], [-2.373, 8.67, 15.982], [1.821, 8.699, 16.024], [-0.253, 2.76, 18.055], [-0.256, 8.682, 18.111], [-0.229, 11.647, 18.183], [-0.246, 5.719, 18.19], [-2.322, 5.719, 20.47], [1.837, 5.72, 20.462], [-2.338, 8.682, 20.371], [1.833, 8.681, 20.376], [-0.254, 8.679, 22.65], [-0.242, 2.759, 22.663], [-0.245, 11.641, 22.744], [-0.248, 5.721, 22.742]]}, "structure_relaxed_in_r2scan": {"lattice_angstrom": [[4.154, 5.92, 0.0], [-4.154, 5.92, 0.0], [-0.295, -2.806, 41.377]], "species": ["Sb", "Sb", "Er", "Er", "As", "As", "Er", "Er", "Er", "As", "As", "In", "Ga", "Ga", "As", "As", "In", "In", "Ga", "Ga", "As", "As", "As", "In", "As", "In", "Ga", "As", "Ga", "As", "As", "In", "As", "In", "Ga", "As", "Ga", "As", "As", "In", "As", "In", "Ga", "As", "Ga", "As", "As", "As", "In", "In", "Ga", "As", "Ga", "As", "Ga", "In", "Er", "Ga", "As", "As", "In", "Er", "Er", "Er", "As", "As", "Er", "Er", "Sb", "Sb", "Er", "Er", "Sb", "Sb", "Er", "Er", "Sb", "Sb"], "cartesian_positions_angstrom": [[-2.067, 5.551, -16.645], [2.091, 5.551, -16.622], [2.094, 8.505, -16.542], [-2.06, 8.523, -16.491], [0.038, 2.606, -14.47], [-0.008, 8.527, -14.469], [-0.034, 5.58, -14.403], [0.06, 11.499, -14.401], [2.094, 8.415, -12.646], [2.089, 5.451, -12.571], [-2.064, 5.437, -12.389], [-2.064, 8.392, -12.423], [0.219, 6.317, -11.011], [-0.197, 0.406, -11.007], [-0.048, 4.557, -9.271], [0.048, 10.479, -9.269], [-2.076, 8.955, -9.484], [2.072, 8.666, -9.503], [-0.003, 5.918, -7.242], [0.006, 11.839, -7.241], [-2.075, 7.315, -7.349], [2.078, 7.275, -7.261], [0.0, 10.478, -5.193], [-2.077, 8.88, -5.193], [0.0, 4.557, -5.193], [-2.077, 2.96, -5.193], [-4.154, 5.92, -3.116], [-2.077, 7.283, -3.116], [0.0, 5.92, -3.116], [2.077, 7.283, -3.116], [0.0, 10.478, -1.038], [-2.077, 8.88, -1.038], [0.0, 4.557, -1.038], [-2.077, 2.96, -1.038], [-4.154, 5.92, 1.038], [-2.077, 7.283, 1.038], [0.0, 5.92, 1.038], [2.077, 7.283, 1.038], [0.0, 10.478, 3.116], [-2.077, 8.88, 3.116], [0.0, 4.557, 3.116], [-2.077, 2.96, 3.116], [-4.154, 5.92, 5.193], [-2.077, 7.283, 5.193], [0.0, 5.92, 5.193], [2.077, 7.283, 5.193], [0.019, 10.468, 7.258], [-0.009, 4.616, 7.286], [-2.112, 8.945, 7.206], [2.122, 8.83, 7.388], [4.266, 6.374, 8.878], [-1.892, 7.329, 9.243], [0.041, 5.74, 9.545], [2.374, 7.563, 9.836], [-0.83, 3.627, 11.455], [-2.232, 8.464, 11.595], [1.778, 5.611, 11.961], [-2.218, 5.768, 12.309], [-0.17, 5.872, 13.945], [-0.264, 11.488, 13.893], [-0.465, 2.545, 14.046], [-0.297, 8.679, 14.153], [-2.342, 5.69, 15.882], [1.807, 5.693, 15.959], [-2.426, 8.634, 15.94], [1.751, 8.663, 16.073], [-0.292, 2.733, 18.018], [-0.311, 8.65, 18.099], [-0.261, 11.613, 18.132], [-0.283, 5.689, 18.136], [-2.353, 5.699, 20.374], [1.801, 5.702, 20.362], [-2.377, 8.66, 20.304], [1.793, 8.66, 20.302], [-0.291, 8.667, 22.538], [-0.279, 2.746, 22.544], [-0.276, 11.626, 22.601], [-0.279, 5.704, 22.601]]}}], "notes_on_the_results": {"notes": ["at electron barriers under 0.17 eV the Fermi level is inside r²SCAN's own conduction band, whose electrons may hold the barrier up", "in its cell the two crystals have mixed, so the interface isn't abrupt: the barrier there is that of the mixed layer found, and not of the contact's own crystal and face, and the interface energy includes the heat of that reaction, as far as this thin cell and short search let it go", "the search could add or remove atoms at the chemical potentials given, as if from a reservoir, and the interface energy includes what that gained; had the two crystals been their only source, with pure elements left over or the alloy's proportions shifted, the same cells would give 1.19 J/m², or less if those elements reacted in turn", "the calculated gap is 0.2 to 0.4 eV narrower than the measured one"]}, "run_times": ["structure search with the learned potential PET-MAD, 3 runs (78 to 111 atoms): 255 to 551 s each on 16 vCPUs (AMD EPYC).", "r²SCAN relaxation in our DFT code (78 atoms): 117 s on 16 vCPUs (AMD EPYC).", "r²SCAN single point in our DFT code (78 atoms): 239 s on 16 vCPUs (AMD EPYC)."]}